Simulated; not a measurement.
{"title": "A matched pair for the selective deposition of HfO₂: HfCp(NMe₂)₃, with Hacac as the inhibitor, on W(110) and on SiO₂", "precursor": "HfCp(NMe₂)₃ [(cyclopentadienyl)tris(dimethylamido)hafnium]", "inhibitor": "Hacac [acetylacetone (enol)]", "co-reactant": "H₂O [water]", "series": ["Selective deposition: each precursor, after Hacac [acetylacetone (enol)], on two surfaces. The first is bare W(110), and the second is amorphous SiO₂ with 4.1 OH per nm²", "Selective deposition: HfCp(NMe₂)₃ [(cyclopentadienyl)tris(dimethylamido)hafnium], after each inhibitor, on two surfaces. The first is bare W(110), and the second is amorphous SiO₂ with 4.1 OH per nm²"], "method": "Plane-wave PAW DFT, on periodic slabs. Learned potentials quenched any glass and proposed the poses and paths, and r²SCAN+rVV10 refined the lowest, so it gives the structures, bond lengths and charges. The other functionals' energies are single points on those structures, with hybrids only where the slab has a gap. A lower pose or path may exist, and only a few sorts of first reaction were searched. On a layer those were up to three sorts at what is left of the surface, and one attack on the inhibitor.", "known_errors": "Such calculations failed our test of whether they predict a measured selectivity. A kinetic rule, which we fixed beforehand, turned their energies into a call of growth on one surface, on the other, or with no selectivity. It was right for 22 of 50 published cases (44%), where always saying “no selectivity” is right for 25. Of the 25 selective cases it got 6 and had 3 backwards, and it called 9 of the other 25 selective. Where all the functionals agreed it was right for 19 of 38. On 24 further cases it got 11, as does that same guess. This tests the slabs, the energies and that rule together, and says nothing of any one energy's accuracy. The simpler comparisons of rates that are given here weren't tested themselves, and neither they nor the methods' agreement should be read as a forecast of whether or where a film grows. Each surface is one small, ideal patch, which is taken to stay as it is. A rate is that of the most reactive site that was found, however scarce, so a face with few such sites can seem as reactive as one with many. Steps, grain boundaries, dirt, later reactions, the precursor's decomposition in the gas and the growth of nuclei are left out, so a ratio of first steps' rates isn't a film's selectivity. This method's transition states missed our check against measurements: r²SCAN+rVV10 put 18 of 19, mostly of small molecules on silicon and metals, lower against the gas than experiments do, and was off by 0.38 eV on average (76% of their mean size, or 3.7 decades in a rate at 250 °C), and rev-vdW-DF2 by 0.30 eV (59%). A second check judged r²SCAN+rVV10's mean errors by pass marks that we fixed beforehand. Its measurements are mostly of small molecules, and its desorptions mostly of weakly bound ones, near 200 K. The 55 free-energy barriers to desorption from metals were 22% off, mostly too high, which passes, but is no better than guessing one value for all (rev-vdW-DF2 was 30% off, mostly too low, and misses). Without Au and Ag r²SCAN+rVV10's error is 32%, which would miss. The 31 on bare oxides and graphite were 18% off, which passes (rev-vdW-DF2 was 29% off, and misses). The 20 prefactors of desorption were 1.5 decades off, mostly too high, which only just passes, but is no better than guessing one value for all. The 16 free-energy barriers to a first reaction on metals were 26% off, mostly too low, which misses (rev-vdW-DF2 was 26% off, mostly too low, and misses). The 14 free-energy barriers to a layer's decomposition on metals were 51% off, mostly too high, which misses, and is no better than guessing one value for all (rev-vdW-DF2 was 50% off, and misses). The worst was four times too high, in a perfect layer that left its fragments no free site, and 3 more layers gave no value. The 10 chances that a precursor reacts at a collision were 4.2 decades off, too high in 8, which misses, and is no better than guessing one value for all (rev-vdW-DF2 was 4.0 decades off, too high in 8, and misses). About half of those references are our estimates from the dose that saturates a face, whereas the calculation is for its best site. The 12 chances that H₂ or CH₄ reacts at a collision with a metal were 1.6 decades off, too high in 12, which passes (rev-vdW-DF2 was 1.0 decades off, too high in 10, and passes). The 43 full layers' densities were 27% off, which misses. On metals the outcome was right for 42 of 43 molecules that react on heating, and 18 of 27 that leave whole, which misses. Another 5 of its slowest cases hadn't ended. No rate was checked for a precursor of Mo, Ru or Hf, on a native oxide, or for any precursor on a layer. The SiO₂ slab isn't in its lowest form. The values here count from the slab as it was prepared, unless they say otherwise.", "definitions": "Energies are electronic ones, in eV, with no zero-point term. A binding energy, a top and a reaction energy count from the surface and the molecule apart, and are negative where they lie lower. A reaction's top is its highest saddle, or what stands in for one, and its products may lie higher still. Its barrier is that top above the whole molecule's bound state, as it's given. No barrier was searched between that state and the gas or a path's start, so the desorption barrier is taken as the binding's size. A reaction's values are those of the site where its path was followed, and its product may lie lower at another. A table of the fastest reaction's rates takes each method's own fastest at each temperature. But on a layer each reaction's way in from the gas was followed too, and gives the top where it's the harder step. A layer's loss counts from the intact layer, with any co-reactant apart. It's that of one of the better-held molecules, so a weaker one may go sooner, and the last ones later. A method that has no value for it is given r²SCAN+rVV10's in the fates. Those and the uptakes are a freshly dosed layer's, before any co-reactant. A star marks what is bound to the surface, and ·H a molecule or ligand that has taken up a hydrogen.", "rates": {"about": "Rates are by transition-state theory, from each named method's energies on r²SCAN+rVV10's structures, with a value for each temperature. The spread is the range of the methods' logarithms. rev-vdW-DF2 and optB88-vdW are close kin, so their agreement shows little. Gases are ideal, with their translation, rigid rotation, symmetry number and spin. Calculated vibrations are r²SCAN+rVV10's harmonic ones, of the whole molecule and of the surface's light atoms that it engages. A small imaginary one counts as real, and any under 50 cm⁻¹ is raised to that. Estimated vibrations come from a rule of ours, which turns a gas's rigid motions into soft vibrations and is fitted to calculated ones, so their prefactors are only typical ones. On 919 calculated states, most of them outside that fit, it misses the free energy's thermal part by 12% on average (about 13-fold in a rate at 280 °C), and by far more with bulky ligands, so it's shifted to match a like calculated state where there is one. For a bulky precursor that is bonded or reacting on an insulator's layer, that shift instead comes from fits of ours to how tightly its structure is held, made on about 4,000 calculated states. With each face left out in turn, they miss those states' thermal part by 5% on average (about threefold in a rate at 250 °C). They're less sure in the most crowded states, and at a top that is no saddle. On a conductor's layer the same fits are used, and are less sure, since they were made on insulators. They're corrected there by half of their mean miss on the clean face, for that precursor or else for others. Every site is taken to cover 0.2 nm², to match the calculated one, to ignore its neighbours and to trap each molecule that strikes it while it's empty. Desorption follows from that by detailed balance. “At once” marks a constant over kT/h, about 10¹³ s⁻¹, where this theory fails and no spread is given. A reaction's rate is how fast an unreacted site is converted for good, if that were its only reaction. A product can fall back until its by-product leaves, or until a further step uses it up, which is assumed to take a second. Only the time that a site spends unreacted is counted, so a rate can exceed that step's. A layer's group that leaves as a molecule counts as lost only once it's in the gas. An H atom that splits off an arriving molecule on a metal is assumed not to return. The rate includes the wait for a molecule, so it can't exceed the collisions, and methods that all reach that limit may still differ on the barrier. Tunnelling, other conformers and a weakly bound molecule's free gliding are left out, so the spread isn't the whole error. These are single steps on an ideal face, and not rates of growth.", "celsius": [150, 250, 350], "pressures_Pa": {"precursor": 10, "inhibitor": 100, "co-reactant": 100}}, "surfaces": {"W(110)": {"is": "bare W(110)", "work_function_eV": {"r²SCAN+rVV10": 4.99}}, "SiO₂": {"is": "amorphous SiO₂ with 4.1 OH per nm²", "note": "This is one patch of 1.5 nm² of one glass, whose sites differ from each other and from other patches'. It has strained small rings, and hollows about 5 Å deep.", "slab's_band_edges_from_the_vacuum_eV": {"r²SCAN+rVV10": {"highest_filled": -8.15, "lowest_empty": -1.93}, "HSE06-D3(BJ)": {"highest_filled": -9.09, "lowest_empty": -1.75}}}}, "precursor_on_the_clean_surfaces": {"W(110)": {"cell": "1.13 nm², 64 atoms before the gas, 3×3 k-points and 510 eV", "doubts": ["Some of these results are doubtful; see the notes after them."], "whole_molecule": {"held_by": "3 bonds between its Hf and the face's W, 7 bonds between its C and the face's W and 2 bonds between its N and the face's W", "shortest_distances_Å": {"its Hf to the face's W": 2.91, "its C to the face's W": 2.22, "its N to the face's W": 2.3}, "its_most_stretched_bond": "Hf–C, by 90%", "bader_charge_of_the_bound_molecule_e": -1.34, "binding_energy_eV": {"r²SCAN+rVV10": -4.46, "rev-vdW-DF2": -3.85, "optB88-vdW": -3.6, "spread": "0.86 eV (19%)"}, "vibrations": "calculated", "desorption": {"log10_prefactor_per_second_at_250_C": 22.3, "log10_rate_constant_per_second": {"r²SCAN+rVV10": [-31.5, -21.2, -14.2], "rev-vdW-DF2": [-24.2, -15.3, -9.3], "optB88-vdW": [-21.2, -12.9, -7.2], "spread": [10.3, 8.3, 7.0]}}}, "fastest_reaction_by_r²SCAN+rVV10_at_250_C": {"equation": "HfCp(NMe₂)₃ → C₁₁H₂₂HfN₃* + H*, by C–H scission", "doubts": ["Its top is the highest structure on the lowest way through all that DFT's search calculated, and may be no true saddle.", "Some of these results are doubtful; see the notes after them."], "sort": "scission of one of its C–H bonds", "lengths_at_its_top_Å": {"C–H, parting": 1.48}, "bader_charge_of_the_gas's_atoms_at_its_end_e": -2.16, "barrier_eV": {"r²SCAN+rVV10": 0.51, "rev-vdW-DF2": 0.52, "optB88-vdW": 0.62, "spread": "0.11 eV (22%)"}, "vibrations": "calculated", "log10_prefactor_per_second_at_250_C": 12.9, "notes_on_the_results": {"doubts": ["An approximate top stands in for its transition state, so its rate is rough.", "On its path the molecule comes near its periodic image, so the values include that contact."]}}, "log10_rate_of_the_fastest_reaction_per_site_per_second": {"r²SCAN+rVV10": [4.1, 4.1, 4.0], "rev-vdW-DF2": [4.1, 4.1, 4.0], "optB88-vdW": [4.1, 4.1, 4.0], "spread": [0.0, 0.0, 0.0]}, "other_reactions": [{"equation": "HfCp(NMe₂)₃ → Hf(C₅H₅)(NMe₂)₂* + NMe₂*", "doubts": ["Some of these results are doubtful; see the notes after them."], "notes_on_the_results": {"doubts": ["On its path the molecule comes near its periodic image, so the values include that contact.", "Its reaction energy is that of a lower form of the product, to which no way was calculated."]}}, {"equation": "HfCp(NMe₂)₃ → Hf(NMe₂)₃* + C₅H₅*", "no_result": "DFT followed it, but its top, its product or its rate was unsound, so its values are left out. As calculated it wasn't clearly faster than those that are given, though it might be."}], "notes_on_the_results": {"doubts": ["The bound molecule comes within 2.2 Å of its periodic image, so its energy includes that contact.", "The bound molecule has a bond far longer than in the gas (Hf–C, by 90%), so it's only loosely called whole. Its binding, and the barriers that count from it, are those of a molecule that has already opened or partly come apart."]}}, "SiO₂": {"cell": "1.45 nm², 101 atoms before the gas, 1×1 k-points and 540 eV", "doubts": ["Some of these results are doubtful; see the notes after them."], "whole_molecule": {"held_by": "1 hydrogen bond between its N and the face's H", "shortest_distances_Å": {"its N to the face's H": 1.6}, "its_most_stretched_bond": "Hf–N, by 5%", "bader_charge_of_the_bound_molecule_e": 0.15, "binding_energy_eV": {"r²SCAN+rVV10": -1.3, "rev-vdW-DF2": -1.15, "optB88-vdW": -1.51, "HSE06-D3(BJ)": -1.37, "ωB97M-V": -1.32, "spread": "0.36 eV (28%)"}, "vibrations": "calculated", "desorption": {"log10_prefactor_per_second_at_250_C": 20.6, "log10_rate_constant_per_second": {"r²SCAN+rVV10": [6.2, 9.0, 10.9], "rev-vdW-DF2": [8.0, 10.4, 12.0], "optB88-vdW": [3.7, 6.9, 9.1], "HSE06-D3(BJ)": [5.4, 8.3, 10.3], "ωB97M-V": [6.0, 8.8, 10.7], "spread": [4.3, 3.5, 2.9]}}}, "fastest_reaction_by_r²SCAN+rVV10_at_250_C": {"equation": "O–H* + HfCp(NMe₂)₃ → O–Hf(C₅H₅)(NMe₂)₂* + HNMe₂", "sort": "exchange of its NMe₂ with the face's O–H", "lengths_at_its_top_Å": {"O–H, parting": 1.85, "H–N, forming": 1.02, "Hf–O, forming": 2.92}, "barrier_eV": "Its top lies below the bound state that is given.", "reaction_energy_with_the_by_product_in_the_gas_eV": {"r²SCAN+rVV10": -1.74, "rev-vdW-DF2": -1.66, "optB88-vdW": -1.95, "HSE06-D3(BJ)": -1.9, "ωB97M-V": -1.85, "spread": "0.29 eV (17%)"}, "desorption_barrier_of_the_by_product_eV": {"r²SCAN+rVV10": 0.58, "rev-vdW-DF2": 0.46, "optB88-vdW": 0.57, "HSE06-D3(BJ)": 0.44, "ωB97M-V": 0.62, "spread": "0.18 eV (31%)"}, "vibrations": "calculated"}, "log10_rate_of_the_fastest_reaction_per_site_per_second": {"r²SCAN+rVV10": [4.1, 4.1, 4.0], "rev-vdW-DF2": [4.1, 4.1, 4.0], "optB88-vdW": [4.1, 4.1, 4.0], "HSE06-D3(BJ)": [4.1, 4.1, 4.0], "ωB97M-V": [4.1, 4.1, 4.0], "spread": [0.0, 0.0, 0.0]}, "other_reactions": [{"equation": "O–H* + HfCp(NMe₂)₃ → O–Hf(NMe₂)₃* + CpH", "doubts": ["Some of these results are doubtful; see the notes after them."], "r²SCAN+rVV10": {"reaction_energy_with_the_by_product_in_the_gas_eV": -0.67}, "notes_on_the_results": {"doubts": ["Another proposed path, which might be lower, came to nothing in DFT."]}}], "notes_on_the_results": {"doubts": ["One of its paths starts from a minimum at about -1.8 eV in r²SCAN+rVV10, which lies below the bound molecule but wasn't counted as whole. A molecule that settles there is held more firmly, and may face higher barriers, than is given."]}}}, "inhibitor_on_the_clean_surfaces": {"W(110)": {"cell": "1.13 nm², 64 atoms before the gas, 3×3 k-points and 540 eV", "whole_molecule": {"held_by": "2 bonds between its O and the face's W and 6 bonds between its C and the face's W", "shortest_distances_Å": {"its O to the face's W": 2.01, "its C to the face's W": 2.2}, "its_most_stretched_bond": "C–O, by 11%", "bader_charge_of_the_bound_molecule_e": -1.36, "binding_energy_eV": {"r²SCAN+rVV10": -3.12, "rev-vdW-DF2": -2.61, "optB88-vdW": -2.42, "spread": "0.70 eV (22%)"}, "vibrations": "calculated", "desorption": {"log10_prefactor_per_second_at_250_C": 20.7, "log10_rate_constant_per_second": {"r²SCAN+rVV10": [-16.9, -9.7, -4.8], "rev-vdW-DF2": [-10.7, -4.7, -0.6], "optB88-vdW": [-8.5, -2.9, 0.9], "spread": [8.4, 6.8, 5.7]}}}, "fastest_reaction_by_r²SCAN+rVV10_at_250_C": {"equation": "Hacac → C₅H₇O₂* + H*, by C–H scission", "doubts": ["Some of these results are doubtful; see the notes after them."], "sort": "scission of one of its C–H bonds", "lengths_at_its_top_Å": {"C–H, parting": 1.46}, "bader_charge_of_the_gas's_atoms_at_its_end_e": -1.91, "barrier_eV": {"r²SCAN+rVV10": 0.19, "rev-vdW-DF2": 0.18, "optB88-vdW": 0.21, "spread": "0.03 eV (16%)"}, "vibrations": "calculated", "log10_prefactor_per_second_at_250_C": 13.2, "notes_on_the_results": {"doubts": ["Its reaction energy is that of a lower form of the product, to which no way was calculated."]}}, "log10_rate_of_the_fastest_reaction_per_site_per_second": {"r²SCAN+rVV10": [5.4, 5.4, 5.3], "rev-vdW-DF2": [5.4, 5.4, 5.3], "optB88-vdW": [5.4, 5.4, 5.3], "spread": [0.0, 0.0, 0.0]}, "other_reactions": [{"equation": "Hacac → acac* + H*, by O–H scission"}]}, "SiO₂": {"cell": "1.45 nm², 101 atoms before the gas, 1×1 k-points and 540 eV", "whole_molecule": {"held_by": "1 hydrogen bond between its O and the face's H", "shortest_distances_Å": {"its O to the face's H": 1.67}, "bader_charge_of_the_bound_molecule_e": 0.05, "binding_energy_eV": {"r²SCAN+rVV10": -1.15, "rev-vdW-DF2": -1.07, "optB88-vdW": -1.32, "HSE06-D3(BJ)": -1.18, "ωB97M-V": -1.15, "spread": "0.25 eV (22%)"}, "vibrations": "calculated", "desorption": {"log10_prefactor_per_second_at_250_C": 18.1, "log10_rate_constant_per_second": {"r²SCAN+rVV10": [5.5, 7.9, 9.5], "rev-vdW-DF2": [6.5, 8.7, 10.2], "optB88-vdW": [3.5, 6.3, 8.2], "HSE06-D3(BJ)": [5.1, 7.6, 9.3], "ωB97M-V": [5.5, 7.9, 9.6], "spread": [3.0, 2.4, 2.0]}}}, "fastest_reaction_by_r²SCAN+rVV10_at_250_C": {"equation": "OH* + Hacac → acac* + H₂O", "doubts": ["Some of these results are doubtful; see the notes after them."], "sort": "condensation of its O–H with the face's O–H group", "lengths_at_its_top_Å": {"O–H, parting": 1.37, "Si–O, parting": 1.82, "H–O, forming": 1.07, "Si–O, forming": 1.77}, "barrier_eV": {"r²SCAN+rVV10": 1.35, "rev-vdW-DF2": 1.36, "optB88-vdW": 1.5, "HSE06-D3(BJ)": 1.45, "ωB97M-V": 1.43, "spread": "0.15 eV (11%)"}, "desorption_barrier_of_the_by_product_eV": {"r²SCAN+rVV10": 0.53, "rev-vdW-DF2": 0.36, "optB88-vdW": 0.45, "HSE06-D3(BJ)": 0.33, "ωB97M-V": 0.49, "spread": "0.20 eV (38%)"}, "vibrations": "calculated", "log10_prefactor_per_second_at_250_C": 11.8, "notes_on_the_results": {"doubts": ["A stretch of its way has no located saddle, and a higher one may lie there."]}}, "log10_rate_of_the_fastest_reaction_per_site_per_second": {"r²SCAN+rVV10": [-4.3, -3.6, -3.2], "rev-vdW-DF2": [-5.4, -4.6, -4.0], "optB88-vdW": [-4.3, -3.5, -3.0], "HSE06-D3(BJ)": [-4.3, -4.2, -3.7], "ωB97M-V": [-4.2, -4.0, -3.8], "spread": [1.2, 1.1, 1.0]}, "other_reactions": [{"equation": "Hacac → acac* + H*, by O–H scission, opening one of the face's Si–O bonds", "notes_on_the_results": {"doubts": ["At 250 °C its product mostly falls back."]}}]}}, "inhibitor_layers": {"W(110)": {"form": "a layer of C₅H₇O₂ from Hacac, held by C–W and O–W bonds (Hacac → C₅H₇O₂* + ½ H₂)", "molecules_in_the_cell": 4, "molecules_per_nm2": 2.7, "height_Å": 4.1, "bonds_to_the_face": {"C–W": {"for_each_molecule": 4.0, "mean_Å": 2.34}, "O–W": {"for_each_molecule": 4.5, "mean_Å": 2.16}}, "share_of_the_face_hidden_from_above": 0.91, "widest_opening_from_above_Å": 1.3, "widest_opening_with_one_missing_Å": 5.1, "energy_of_adding_the_first_eV": {"r²SCAN+rVV10": -3.42, "rev-vdW-DF2": -3.03, "optB88-vdW": -3.04, "spread": "0.39 eV (11%)"}, "loss_by_H₂O": {"equation": "C₅H₇O₂* + H₂O → Hacac + OH*", "doubts": ["Some of these results are doubtful; see the notes after them."], "top_eV": {"r²SCAN+rVV10": 0.13, "rev-vdW-DF2": 0.26, "optB88-vdW": 0.24, "spread": "0.13 eV (100%)"}, "note": "In r²SCAN+rVV10 its top is crossed far faster than this, and the rate is set by the escape of what leaves.", "reaction_energy_with_the_by_product_adsorbed_eV": {"r²SCAN+rVV10": 0.06, "rev-vdW-DF2": 0.15, "optB88-vdW": 0.13, "spread": "0.09 eV"}, "reaction_energy_with_the_by_product_in_the_gas_eV": {"r²SCAN+rVV10": 2.45, "rev-vdW-DF2": 2.14, "optB88-vdW": 2.11, "spread": "0.34 eV (14%)"}, "the_same_with_the_product_settled_to_a_lower_form_which_the_rates_do_not_use_eV": {"r²SCAN+rVV10": 1.88, "rev-vdW-DF2": 1.63, "optB88-vdW": 1.62, "spread": "0.26 eV (14%)"}, "vibrations": "calculated", "notes_on_the_results": {"doubts": ["The layer is crowded, in that its weakest molecule gains 0.5 eV less than a lone one in r²SCAN+rVV10. Any one molecule's loss can relieve that, so a fast loss may only thin the layer."]}}}, "SiO₂": {"doubts": ["Some of these results are doubtful; see the notes after them."], "molecules_in_the_cell": 1, "molecules_per_nm2": 0.7, "height_Å": 4.3, "bonds_to_the_face": {"O–Si": {"for_each_molecule": 2.0, "mean_Å": 1.82}}, "hydrogen_bonds": {"the face's O–H to its O": {"for_each_molecule": 1.0, "mean_Å": 1.97}}, "share_of_the_face_hidden_from_above": 0.24, "widest_opening_from_above_Å": 8.0, "face's_protons_left_in_the_cell": {"O–H": 7}, "energy_of_adding_the_first_eV": {"r²SCAN+rVV10": -1.19, "rev-vdW-DF2": -1.0, "optB88-vdW": -1.19, "HSE06-D3(BJ)": -1.16, "ωB97M-V": -1.25, "spread": "0.25 eV (21%)"}, "notes_on_the_results": {"doubts": ["By r²SCAN+rVV10 this form wouldn't be taken up in 100 s at 100 Pa and then stay for a second, between 100 and 300 °C, so the layer may not form.", "The layer that we call full hides 24% of the face, not counting the face's own groups, and has an opening 8.0 Å wide. One more molecule can be added, and only our criterion on its energy stops the layer there."]}}}, "precursor_on_a_full_layer": {"W(110)": {"cell": "1.48 nm², with 140 atoms in the slab and its layer, 2×2 k-points and a cutoff of 540 eV", "not_searched": ["The clean face's reaction HfCp(NMe₂)₃ → Hf(NMe₂)₃* + C₅H₅* wasn't searched here."], "whole_molecule": {"held_by": "no bond or hydrogen bond, going by distances", "shortest_distances_Å": {"its Hf to an inhibitor's H": 3.14}, "height_of_its_Hf_above_the_undisturbed_layer's_highest_heavy_atom_Å": 3.6, "bader_charge_of_the_bound_molecule_e": 0.01, "binding_energy_eV": {"r²SCAN+rVV10": -0.81, "rev-vdW-DF2": -0.69, "optB88-vdW": -0.97, "spread": "0.28 eV (35%)"}, "vibrations": "estimated", "desorption": {"log10_prefactor_per_second_at_250_C": 19.1, "log10_rate_constant_per_second": {"r²SCAN+rVV10": [10.7, 12.4, "at once"], "rev-vdW-DF2": [12.3, "at once", "at once"], "optB88-vdW": [8.9, 10.8, 12.2], "spread": [3.4, null, null]}}}, "fastest_reaction_by_r²SCAN+rVV10_at_250_C": {"equation": "HfCp(NMe₂)₃ → C₁₁H₂₂HfN₃* + H*, by C–H scission", "doubts": ["Some of these results are doubtful; see the notes after them."], "sort": "scission of one of its C–H bonds", "lengths_at_its_top_Å": {"C–H, parting": 1.93}, "barrier_eV": {"r²SCAN+rVV10": 2.49, "rev-vdW-DF2": 2.41, "optB88-vdW": 2.41, "spread": "0.08 eV (3%)"}, "top_eV": {"r²SCAN+rVV10": 1.67, "rev-vdW-DF2": 1.72, "optB88-vdW": 1.44, "spread": "0.28 eV (17%)"}, "reaction_energy_eV": {"r²SCAN+rVV10": 0.38, "rev-vdW-DF2": 0.52, "optB88-vdW": 0.3, "spread": "0.22 eV (58%)"}, "vibrations": "estimated", "log10_prefactor_per_second_at_250_C": 11.6, "notes_on_the_results": {"doubts": ["Its product has a HfC₁₁H₂₂N₃ with no bond to the face or the layer. Whether that would stay wasn't calculated."]}}, "log10_rate_of_the_fastest_reaction_per_site_per_second": {"r²SCAN+rVV10": [-22.1, -18.6, -16.1], "rev-vdW-DF2": [-22.7, -19.0, -16.5], "optB88-vdW": [-19.3, -16.3, -14.3], "spread": [3.4, 2.7, 2.2]}}, "SiO₂": "It wasn't calculated, since this layer isn't shown to stay at any of these temperatures, by any of the methods."}, "precursor_on_a_layer_with_one_molecule_missing": {"W(110)": {"cell": "1.48 nm², with 126 atoms in the slab and its layer, 2×2 k-points and a cutoff of 540 eV", "not_searched": ["No further reaction was searched, since in the learned potential the precursor reacts freely with the face itself."], "whole_molecule": {"held_by": "bonding of its C to the face's W", "shortest_distances_Å": {"its C to the face's W": 2.15}, "height_of_its_Hf_above_the_undisturbed_layer's_highest_heavy_atom_Å": 1.0, "bader_charge_of_the_bound_molecule_e": -1.14, "binding_energy_eV": {"r²SCAN+rVV10": -2.21, "rev-vdW-DF2": -1.84, "optB88-vdW": -1.87, "spread": "0.37 eV (17%)"}, "vibrations": "estimated", "desorption": {"log10_prefactor_per_second_at_250_C": 21.2, "log10_rate_constant_per_second": {"r²SCAN+rVV10": [-5.7, -0.5, 2.9], "rev-vdW-DF2": [-1.3, 3.0, 5.9], "optB88-vdW": [-1.6, 2.8, 5.7], "spread": [4.4, 3.5, 3.0]}}}, "fastest_reaction_by_r²SCAN+rVV10_at_250_C": {"equation": "HfCp(NMe₂)₃ → C₁₁H₂₂HfN₃* + H*, by C–H scission", "doubts": ["Some of these results are doubtful; see the notes after them."], "sort": "scission of one of its C–H bonds", "lengths_at_its_top_Å": {"C–H, parting": 1.46}, "barrier_eV": {"r²SCAN+rVV10": 1.19, "rev-vdW-DF2": 1.11, "optB88-vdW": 1.2, "spread": "0.09 eV (8%)"}, "top_eV": {"r²SCAN+rVV10": -1.02, "rev-vdW-DF2": -0.73, "optB88-vdW": -0.67, "spread": "0.35 eV (34%)"}, "reaction_energy_eV": {"r²SCAN+rVV10": -2.13, "rev-vdW-DF2": -1.73, "optB88-vdW": -1.69, "spread": "0.44 eV (21%)"}, "vibrations": "estimated", "log10_prefactor_per_second_at_250_C": 13.2, "notes_on_the_results": {"doubts": ["By r²SCAN+rVV10 at 250 °C its H could return within a second, so its rate holds only if that H is carried off."]}}, "log10_rate_of_the_fastest_reaction_per_site_per_second": {"r²SCAN+rVV10": [-0.4, 2.1, 3.7], "rev-vdW-DF2": [0.5, 2.9, 2.7], "optB88-vdW": [-0.5, 2.1, 2.2], "spread": [1.0, 0.8, 1.5]}}, "SiO₂": "It wasn't calculated, since this layer isn't shown to stay at any of these temperatures, by any of the methods."}, "comparison": {"about": "These are calculated steps on ideal slabs, and no forecast of whether or where a film grows, even where the methods agree. A rule that we built on such steps called 22 of 50 published cases of selective deposition rightly (44%), where always saying “no selectivity” gets 25. What follows comes from the same states as the rates above. The precursor's uptake is how often an empty site gains it for at least a second. Where the bound molecule stays that long, every collision is assumed to count, less any that a calculated saddle before that state turns back. Otherwise it's the collisions times the chance of its likeliest reaction that leaves its central atom there. It has a range where a product can fall back or carry that atom off, or where the whole molecule, if it ignored its neighbours, would fill most sites but leaves within a second, as the further step that uses that state up takes a second or no time. Where r²SCAN+rVV10 has a by-product leave within that second, its calculated exit is the further step, and gives no range. By our own criterion the inhibitor stays where a lone molecule takes the layer's form within 100 s at 100 Pa, and then can't return to the gas within a second. A form that loses an H to a metal, or an acidic one to a bare metallic nitride's N or a metal's adsorbed O (whose hop to the metal is assumed), stays instead unless it's over 0.2 eV uphill in free energy, with that H adsorbed or gone as H₂ at 0.1 Pa, and always where we lack the H's energy. The layer is then taken to be complete, unless heat removes one of its molecules, or takes one over the top of a scission on a metal (other than a β hydrogen's), within a second, which may only thin it, and the precursor then has no rate. Nor has it where a form that wouldn't last crosses such a top, or loses one of two fragments other than H, sooner than it returns to the gas. Otherwise, where no form stays the surface is taken to be clean, though a few molecules may still break there, and where only another form does, whose layer wasn't calculated, the precursor has no rate. A layer is full by our own cut-off on what a further molecule gains, and a missing molecule's site is as it was before the inhibitor came. Further bonds, cross-links and reactions of a molecule's leftover ligands are left out, and only a few sorts of loss were searched. A form that has given off a by-product is assumed not to return, though on a hydroxylated oxide it might, by taking a neighbouring OH's proton.", "the_inhibitor's_fate": {"W(110)": {"note": "These leave out its decomposition, which has no calculated rate.", "r²SCAN+rVV10": ["stays unless it decomposes", "stays unless it decomposes", "stays unless it decomposes"], "rev-vdW-DF2": ["stays unless it decomposes", "stays unless it decomposes", "stays unless it decomposes"], "optB88-vdW": ["stays unless it decomposes", "stays unless it decomposes", "stays unless it decomposes"]}, "SiO₂": {"r²SCAN+rVV10": ["reacts too slowly to stay", "doesn't stay", "doesn't stay"], "rev-vdW-DF2": ["reacts too slowly to stay", "doesn't stay", "doesn't stay"], "optB88-vdW": ["reacts too slowly to stay", "doesn't stay", "doesn't stay"], "HSE06-D3(BJ)": ["reacts too slowly to stay", "doesn't stay", "doesn't stay"], "ωB97M-V": ["reacts too slowly to stay", "reacts too slowly to stay", "doesn't stay"]}}, "log10_of_the_precursor's_uptake_on_W(110)_over_that_on_SiO₂": {"without the inhibitor": {"r²SCAN+rVV10": [0.0, 0.0, 0.0], "rev-vdW-DF2": [0.0, 0.0, 0.0], "optB88-vdW": [0.0, 0.0, 0.0], "spread": [0.0, 0.0, 0.0]}}, "at_250_C": {"the inhibitor": "By r²SCAN+rVV10, on W(110) the inhibitor stays unless it decomposes, and on SiO₂ it doesn't stay. On W(110) the layer's form comes from scission of its O–H bond, but a lone molecule mostly reacts by scission of one of its C–H bonds, from which no way to that form was calculated. On W(110) no rate is given for the layer's loss by heat. On SiO₂ the inhibitor would react in about 10^3.6 s, so a longer dose or a slightly lower barrier would leave some of it.", "without the inhibitor": "By r²SCAN+rVV10, on W(110) the precursor binds by 4.5 eV and stays, and is assumed to be taken up at every collision, which is an upper limit, as any barrier on its way in is left out. On W(110) its bound state already has a bond far longer than in the gas, and so is partly reacted. On SiO₂ the precursor is taken up by reacting (O–H* + HfCp(NMe₂)₃ → O–Hf(C₅H₅)(NMe₂)₂* + HNMe₂), at about 10^4 s⁻¹. Its calculated uptake is within tenfold on the two by all 3 methods. It's over 1 s⁻¹ on both by all 3 methods."}}, "run_times": {"about": "Measured hours of all the calculations that this pair draws on, most of which other records share. A card is a GPU.", "programs": ["dft", "dft", "PET-MAD-S 1.6.0", "dft-python", "simple-dftd3 1.7"], "r²SCAN+rVV10": {"core_hours": 1449.24, "card_hours": 0.39}, "rev-vdW-DF2": {"core_hours": 129.94}, "optB88-vdW": {"core_hours": 136.34}, "HSE06-D3(BJ)": {"core_hours": 2.61, "card_hours": 0.13}, "ωB97M-V": {"core_hours": 16.8, "card_hours": 0.28}, "searches, and other runs": {"core_hours": 552.31, "card_hours": 0.28}}}